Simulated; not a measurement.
{"material": "amorphous H₃₈Si₃₄N₂₈ at 1.779 g/cm³", "family": "covalent amorphous films", "design": {"base": "Si", "second": "H", "second_percent": 38, "third": "N", "third_percent": 28, "fourth": null, "fourth_percent": 0, "packing": 73}, "nominal_atomic_percent": {"H": 38.0, "N": 28.0, "Si": 34.0}, "method": "One cell of this glass, which learned potentials quenched from the melt and DFT then relaxed. One cell's values scatter about the glass's. Springs hindered gas molecules from forming while it was hot, and where there is Si they also hinder any O from bonding to C or H. The density is an input. So fast a quench leaves far more dangling bonds than a real film has, and the composition may really crystallise or unmix. VASP then calculated the cells in r²SCAN+rVV10 at one k-point, without spin. A learned potential proposes how the ions follow a strain or a field, and directions in which it slides are pinned. That can leave one cell's modulus a fifth too high. The moduli are Voigt's averages, an upper bound. Neighbours are counted within 0.4 Å of the sum of their covalent radii but not across four-membered rings, and their means are over the atoms other than hydrogen. The mean bond length averages each kind of bond's median, and leaves out bonds to hydrogen. The formation energy is from the elements' crystals and molecules, with no correction. The electrons' responses are plain r²SCAN's. The spectrum is of independent electrons on a finer mesh, with the empty bands raised by HSE06's shift. The index is at 633 nm, from ε∞ in a finite field, with that spectrum's dispersion.", "check_against_measurements": {"summary": "Against measurements on deposited films, at their measured densities, this method's mean error, and its root-mean-square error in a change, were: Young's modulus 15% high and 31% (9 cases, and 4 with no value); index 31% high and 76% (10 cases, and 7 with no value); dielectric constant κ 4% low and 23% (13 cases, and 1 with no value). Over amorphous materials of all sorts, they were 1% high and 2% for 50 bond lengths, and 1% high and 13% for 53 coordination numbers. The index did no better than predicting no change. No formation energy or thermal conductivity was compared.", "properties": {"Young's modulus": {"bar": "missed, with an error in a change of 31%, against a bar of 22% and 143% for predicting no change", "least_change_taken_as_resolved": "37%"}, "dielectric constant κ": {"bar": "missed, with an error in a change of 23%, against a bar of 15% and 40% for predicting no change", "least_change_taken_as_resolved": "27%"}, "mean bond length": {"bar": "missed, with an error in a change of 2.7% among films, against a bar of 2% and 22% for predicting no change", "least_change_taken_as_resolved": "4%"}, "mean coordination number": {"bar": "missed, with an error in a change of 13% (15% among films), against a bar of 10% and 69% for predicting no change", "least_change_taken_as_resolved": "17%"}}, "failed": {"refractive index": "an error in a change of 76%, against a bar of 3.5% and 18% for predicting no change"}}, "atoms_in_the_cell": {"H": 52, "N": 38, "Si": 46}, "density_g_per_cm3": 1.779, "youngs_modulus_gpa": 51.405, "mean_coordination": 3.536, "mean_bond_length_angstrom": 1.783, "formation_energy_ev_per_atom": -0.551, "pressure_gpa": -0.186, "static_dielectric_constant": 4.89, "refractive_index": 1.814, "bulk_modulus_gpa": 31.825, "shear_modulus_gpa": 20.883, "electronic_dielectric_constant": 3.163, "hse06_gap_between_levels_at_gamma_ev": 1.421, "failures": [], "structure_from_the_learned_potential": {"cubic_cell_side_angstrom": 12.054, "positions_angstrom": {"H": [[1.56, 9.759, 5.165], [12.025, 5.889, 4.898], [11.89, 3.444, 5.479], [7.073, 7.585, 8.383], [3.934, 1.175, 1.168], [7.94, 10.735, 2.033], [1.121, 10.598, 2.844], [7.908, 10.653, 5.537], [6.73, 1.604, 5.36], [6.062, 0.171, 3.394], [11.9, 1.773, 7.067], [11.07, 9.219, 1.979], [3.973, 1.228, 8.468], [11.834, 8.852, 3.896], [3.329, 9.028, 6.664], [4.547, 11.589, 11.453], [3.292, 4.668, 4.978], [5.545, 10.048, 4.233], [1.005, 2.211, 0.571], [4.678, 7.209, 7.524], [3.568, 8.789, 2.156], [9.903, 6.623, 4.972], [3.435, 3.372, 9.19], [8.63, 1.348, 1.737], [0.963, 3.549, 2.054], [10.676, 11.9, 1.511], [1.835, 0.249, 5.276], [11.952, 11.509, 6.862], [8.001, 4.875, 1.48], [6.028, 5.347, 7.5], [4.137, 6.908, 4.925], [9.851, 2.261, 5.779], [1.664, 0.721, 2.094], [6.378, 7.472, 1.294], [9.957, 4.074, 4.194], [3.37, 11.293, 8.753], [9.518, 5.372, 11.726], [5.055, 3.221, 6.004], [9.002, 0.546, 4.67], [4.152, 3.529, 2.158], [10.539, 5.627, 1.846], [1.421, 0.473, 8.405], [6.49, 3.264, 2.347], [1.339, 10.115, 8.44], [5.831, 11.214, 9.879], [5.449, 9.503, 7.66], [1.678, 3.469, 7.342], [4.18, 0.1, 5.859], [8.054, 6.679, 6.405], [3.404, 5.111, 7.708], [3.369, 1.909, 4.473], [7.066, 3.964, 4.919]], "N": [[10.216, 9.934, 7.94], [0.973, 6.026, 7.33], [3.525, 11.516, 3.401], [8.667, 0.365, 7.409], [7.294, 3.1, 7.415], [4.587, 8.535, 11.799], [9.516, 2.752, 8.94], [6.765, 6.793, 10.833], [10.836, 0.312, 9.068], [9.818, 1.102, 11.47], [8.392, 10.898, 9.759], [0.346, 11.976, 11.612], [7.461, 2.804, 11.976], [2.729, 10.75, 0.742], [2.039, 7.089, 11.095], [3.439, 8.752, 9.256], [6.173, 4.131, 9.836], [0.022, 4.78, 11.954], [0.59, 9.312, 11.788], [2.725, 4.387, 0.115], [10.069, 10.165, 11.799], [11.904, 7.823, 9.389], [4.173, 6.092, 10.374], [4.922, 1.981, 10.877], [9.078, 8.193, 9.89], [7.346, 9.358, 11.855], [11.129, 5.01, 9.232], [8.329, 5.426, 8.851], [1.656, 4.716, 9.659], [5.554, 4.811, 0.432], [2.58, 1.231, 10.782], [12.024, 2.47, 10.275], [10.411, 7.175, 7.534], [7.244, 0.032, 11.992], [7.236, 1.4, 9.579], [5.442, 10.428, 1.598], [9.856, 4.666, 6.743], [11.202, 7.387, 0.02]], "Si": [[0.149, 4.2, 10.311], [6.506, 2.975, 5.87], [10.479, 1.753, 9.993], [10.418, 3.594, 5.514], [10.365, 8.395, 8.741], [2.572, 6.308, 2.267], [2.209, 11.414, 2.267], [11.144, 9.025, 0.526], [0.038, 0.613, 7.943], [5.185, 11.045, 3.198], [8.924, 11.698, 5.827], [10.729, 11.781, 0.036], [6.912, 3.953, 1.11], [3.598, 7.73, 10.62], [0.994, 1.506, 11.348], [4.267, 8.606, 7.734], [3.221, 0.47, 4.793], [10.859, 10.314, 6.376], [1.997, 4.777, 7.958], [1.298, 4.649, 1.119], [9.711, 4.425, 8.477], [6.28, 8.01, 11.98], [7.074, 11.883, 10.259], [8.176, 1.858, 8.216], [5.67, 5.431, 10.869], [1.011, 6.616, 5.683], [9.484, 6.321, 6.357], [3.68, 2.033, 9.677], [0.369, 8.878, 5.26], [4.013, 4.725, 1.28], [2.516, 10.249, 9.358], [3.997, 0.844, 11.79], [7.86, 6.999, 9.489], [1.527, 10.678, 11.485], [8.321, 1.36, 0.298], [6.456, 2.603, 10.582], [7.002, 10.674, 0.894], [2.631, 5.467, 10.836], [6.913, 4.53, 8.343], [4.042, 9.59, 1.0], [8.732, 9.602, 10.856], [9.494, 11.374, 8.581], [2.966, 6.065, 4.542], [0.49, 7.799, 11.0], [11.742, 6.419, 8.375], [10.74, 5.791, 0.384]]}}, "structure_relaxed_by_dft": {"cubic_cell_side_angstrom": 12.054, "positions_angstrom": {"H": [[1.568, 9.855, 5.267], [11.876, 6.026, 4.957], [11.91, 3.491, 5.53], [7.047, 7.571, 8.396], [3.946, 1.17, 1.169], [7.971, 10.77, 2.032], [1.158, 10.492, 2.874], [7.952, 10.73, 5.463], [6.903, 1.695, 5.253], [6.086, 0.083, 3.527], [11.907, 1.775, 7.042], [11.026, 9.205, 2.007], [3.947, 1.237, 8.438], [11.878, 8.888, 3.942], [3.337, 9.004, 6.672], [4.537, 11.575, 11.446], [2.801, 4.373, 4.952], [5.422, 9.926, 4.215], [0.999, 2.181, 0.575], [4.668, 7.167, 7.537], [3.612, 8.889, 2.242], [9.826, 6.669, 4.983], [3.467, 3.403, 9.213], [8.648, 1.341, 1.748], [0.902, 3.482, 1.98], [10.702, 11.899, 1.503], [1.813, 0.38, 5.196], [12.027, 11.499, 6.869], [7.989, 4.911, 1.464], [6.017, 5.361, 7.495], [4.07, 6.378, 4.984], [9.839, 2.323, 5.715], [1.577, 0.658, 2.102], [6.404, 7.479, 1.325], [10.022, 4.166, 4.179], [3.368, 11.298, 8.817], [9.526, 5.333, 11.684], [5.186, 3.316, 5.804], [9.2, 0.609, 4.717], [4.165, 3.486, 2.133], [10.516, 5.577, 1.826], [1.425, 0.503, 8.428], [6.498, 3.263, 2.365], [1.349, 10.101, 8.447], [5.809, 11.227, 9.872], [5.47, 9.455, 7.661], [1.673, 3.45, 7.345], [4.14, 0.181, 5.845], [8.009, 6.712, 6.486], [3.415, 5.097, 7.686], [3.414, 1.989, 4.395], [7.307, 4.059, 4.921]], "N": [[10.232, 9.941, 7.968], [0.968, 6.029, 7.324], [3.526, 11.568, 3.381], [8.668, 0.371, 7.406], [7.289, 3.11, 7.407], [4.588, 8.53, 11.824], [9.524, 2.759, 8.928], [6.758, 6.792, 10.856], [10.832, 0.321, 9.05], [9.823, 1.104, 11.463], [8.387, 10.912, 9.768], [0.354, 11.963, 11.565], [7.46, 2.811, 11.988], [2.724, 10.749, 0.738], [2.031, 7.075, 11.067], [3.455, 8.745, 9.268], [6.174, 4.136, 9.846], [0.038, 4.797, 11.933], [0.579, 9.296, 11.805], [2.721, 4.336, 0.075], [10.082, 10.159, 11.786], [11.889, 7.814, 9.406], [4.173, 6.089, 10.385], [4.943, 1.952, 10.856], [9.055, 8.202, 9.892], [7.338, 9.375, 11.864], [11.128, 5.007, 9.221], [8.318, 5.429, 8.866], [1.652, 4.724, 9.632], [5.529, 4.797, 0.448], [2.6, 1.242, 10.774], [12.04, 2.466, 10.252], [10.404, 7.188, 7.54], [7.247, 0.048, 11.982], [7.253, 1.414, 9.577], [5.453, 10.473, 1.6], [9.828, 4.698, 6.746], [11.185, 7.374, 0.027]], "Si": [[0.156, 4.207, 10.302], [6.642, 3.054, 5.787], [10.487, 1.76, 9.987], [10.436, 3.662, 5.509], [10.359, 8.391, 8.761], [2.526, 6.37, 2.216], [2.19, 11.377, 2.287], [11.137, 9.006, 0.551], [0.042, 0.628, 7.945], [5.163, 11.008, 3.231], [8.993, 11.725, 5.832], [10.742, 11.779, 0.024], [6.901, 3.968, 1.123], [3.595, 7.72, 10.639], [1.011, 1.503, 11.337], [4.273, 8.574, 7.743], [3.222, 0.561, 4.739], [10.881, 10.299, 6.411], [1.999, 4.774, 7.936], [1.319, 4.638, 1.137], [9.701, 4.439, 8.48], [6.284, 8.013, 12.007], [7.06, 11.896, 10.252], [8.177, 1.872, 8.209], [5.66, 5.428, 10.897], [0.994, 6.608, 5.675], [9.441, 6.354, 6.377], [3.695, 2.039, 9.664], [0.432, 8.898, 5.299], [3.957, 4.708, 1.298], [2.517, 10.223, 9.377], [4.011, 0.841, 11.788], [7.842, 7.0, 9.507], [1.525, 10.653, 11.505], [8.327, 1.369, 0.306], [6.465, 2.611, 10.588], [7.009, 10.703, 0.905], [2.628, 5.445, 10.83], [6.897, 4.538, 8.346], [4.053, 9.601, 1.026], [8.725, 9.61, 10.863], [9.486, 11.382, 8.59], [2.804, 5.793, 4.444], [0.484, 7.781, 11.016], [11.741, 6.42, 8.374], [10.737, 5.766, 0.369]]}}, "run_times": ["melt and quenches on learned NEPs in LAMMPS, and an anneal on PET-MAD-S 1.6, 6 runs (136 to 137 atoms): 5,673 to 8,978 s each on 4 vCPUs (AMD EPYC).", "r²SCAN+rVV10 relaxation in VASP, 6 runs (136 to 137 atoms): 681 to 2,514 s each on 16 vCPUs (AMD EPYC, Intel Xeon).", "r²SCAN response to a field in VASP, 4 runs (136 to 137 atoms): 801 to 1,603 s each on 16 vCPUs (AMD EPYC, Intel Xeon).", "r²SCAN response to a field in VASP (again, by damped steps, as the Born charges had missed their sum rule), 3 runs (136 to 137 atoms): 1,883 to 2,993 s each on 16 vCPUs (AMD EPYC).", "r²SCAN+rVV10 force constants in VASP, 4 runs (136 to 137 atoms): 667 to 1,133 s each on 16 vCPUs (AMD EPYC).", "r²SCAN+rVV10 elastic constants in VASP, 6 runs (136 to 137 atoms): 1,201 to 2,112 s each on 16 vCPUs (AMD EPYC, Intel Xeon).", "HSE06 levels in VASP, 4 runs (136 to 137 atoms): 94 to 193 s each on 16 vCPUs (AMD EPYC).", "r²SCAN optical spectrum in VASP, 4 runs (136 to 137 atoms): 443 to 972 s each on 16 vCPUs (AMD EPYC, Intel Xeon)."]}